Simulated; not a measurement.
{"formula": "Pd2MoO6", "space_group": "P4_2/mnm", "property": "orbital make-up of the electronic states", "method": {"name": "r²SCAN, with Löwdin's projections of the states", "program": "our DFT code", "known_error": "In our tests on 61 crystals, our DFT code and VASP agreed within 0.05 eV on a centre and 1 point on a share nine times in ten, but another choice of orbitals often changes a share by 10 to 60% of itself, and typically moves a centre by 0.1 eV, or by 0.3 for an early metal's d and 0.7 for a metal's p."}, "notes": ["Our DFT code projects the states on free atoms' orbitals, made orthogonal by Löwdin's method, and our own script averages over energy, so counts and shares are approximate.", "A shell's centre is the mean energy of the middle 80% of its filled states, over all its element's atoms, and its marks are the means around their 10% and 90% points. Its count includes its share of the bonds, so a formally empty shell has one too.", "What a shell has below the lowest energy that is counted, as in the 2s bands of N, O and F, is left out, so its count can be short.", "Energies are from the valence-band top, and states are counted down to −12 eV. A shell may have gaps between its marks, so its centre is a mean and needn't be a level. Weight in a distant band can pull a mark far out, and the centre too.", "The shares of the highest filled and the lowest empty state are means over any states that are degenerate with them. Those within 0.3 eV can differ, since a flatter band nearby can outweigh that state.", "The rest of the states lies in shells that aren't named, such as most elements' outer s, or in no orbital, as between the atoms. Most metals' empty p shells aren't projected on, so their neighbours' counts and shares take in part of that weight.", "The remaining notes are on the crystal's structure and ground state.", "r²SCAN can choose the wrong magnetic order, or give one to a crystal that really has none."], "caution": "The crystal's structure or ground state is in some doubt; see the notes after the results.", "structure": {"cell": {"a": 4.663, "c": 9.233}, "sites": [["Pd", "4e", 0, 0, 0.3331], ["Mo", "2a", 0, 0, 0], ["O", "4f", 0.297, 0.297, 0], ["O", "8j", 0.3114, 0.3114, 0.3407]], "relaxed_in": "r²SCAN", "starting_structure": "a calculated one from the Alexandria database"}, "values": {"filled_shells": {"Pd 4d": {"electrons_per_atom": 8.0, "centre_eV": -3.97, "lower_mark_eV": -7.1, "upper_mark_eV": -1.3}, "Mo 4d": {"electrons_per_atom": 3.5, "centre_eV": -5.08, "lower_mark_eV": -7.6, "upper_mark_eV": -0.8}, "O 2p": {"electrons_per_atom": 4.8, "centre_eV": -4.48, "lower_mark_eV": -7.2, "upper_mark_eV": -1.7}}, "shares_within_0.3_eV_of_the_valence_band_top_percent": {"Pd 4d": 45, "O 2p": 30, "Mo 4d": 14, "the rest": 10}, "shares_within_0.3_eV_of_the_conduction_band_bottom_percent": {"Pd 4d": 38, "O 2p": 31, "Mo 4d": 23, "the rest": 8}, "shares_of_the_highest_filled_state_percent": {"Pd 4d": 46, "O 2p": 39, "Mo 4d": 5, "the rest": 10}, "shares_of_the_lowest_empty_state_percent": {"Mo 4d": 36, "Pd 4d": 33, "O 2p": 24, "the rest": 7}}, "ground_state": {"method": "r²SCAN", "program": "our DFT code", "energy_above_hull_meV_per_atom": 95, "magnetic_order": "antiferromagnetic"}, "notes_on_the_results": {"notes": ["The remaining notes are on the crystal's structure and ground state.", "Without a U, the gap in r²SCAN of a compound with moments on an open d shell can be several times too narrow."]}, "run_times": {"this_property": ["Our DFT code, r²SCAN single point with density of states (18 atoms, 196 k-points, 864-point k-mesh for the density of states, spin-polarised): 76 s on 16 vCPUs (Intel Xeon)."]}}